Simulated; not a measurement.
{"material": "amorphous Hf₅₉La₃₀Ba₁₁ oxide", "family": "amorphous high-κ oxides", "design": {"base": "Hf", "second": "Ba", "second_percent": 11, "third": "La", "third_percent": 30, "fourth": null, "fourth_percent": 0, "nitrogen": 0}, "nominal_atomic_percent": {"Ba": 4.01, "Hf": 21.53, "La": 10.95, "O": 63.5}, "method": "One cell of this glass, which learned potentials quenched from the melt and DFT then relaxed. One cell's values scatter about the glass's. Springs kept the hot anions from pairing. So fast a quench leaves more disorder than a real glass has, and the composition may really crystallise or unmix. VASP then calculated the cells in r²SCAN+rVV10 at one k-point, without spin. A cell counts as relaxed if no force is over 0.15 eV/Å. A learned potential proposes how the ions follow a strain or a field, and directions in which it slides are pinned. That can leave one cell's modulus a fifth too high. The moduli are Voigt's averages, an upper bound. Neighbours are counted within 1.32 times the cation's usual distance to its three nearest anions, and their means are over the cations. The mean bond length averages each kind of bond's median. The formation energy is from the elements' crystals and molecules, whose runs had their own cutoff and k-meshes, with no correction. The electrons' responses are plain r²SCAN's. The spectrum is of independent electrons on a finer mesh, with the empty bands raised by HSE06's shift. Tauc's line is fitted where α is 30,000 to 200,000 per cm, and no gap is given where it ends well below the cells' lowest transitions. The index is at 633 nm, from ε∞ in a finite field, with that spectrum's dispersion.", "check_against_measurements": {"summary": "Against measurements on dense films and bulk glasses of oxides and oxynitrides, this method's mean error, and its root-mean-square error in a change, were: density 1% low and 5% (45 cases); Young's modulus 18% low and 21% (29 cases); index 1% high and 3% (34 cases); dielectric constant κ 3% low and 37% (76 cases); Tauc gap 13% low and 23% (31 cases, and 1 with no value). Over amorphous materials of all sorts, they were 1% high and 2% for 50 bond lengths, and 1% high and 13% for 53 coordination numbers. No formation energy or thermal conductivity was compared.", "properties": {"density": {"bar": "met", "least_change_taken_as_resolved": "12%"}, "Young's modulus": {"bar": "missed, with an error in a change of 21% (23% among films), against a bar of 11% and 64% for predicting no change", "least_change_taken_as_resolved": "26%"}, "refractive index": {"bar": "missed, with an error in a change of 4.1% among films, against a bar of 3.5% and 19% for predicting no change", "least_change_taken_as_resolved": "7%"}, "dielectric constant κ": {"bar": "missed, with an error in a change of 37% (45% among films), against a bar of 15% and 90% for predicting no change", "least_change_taken_as_resolved": "57%"}, "Tauc gap": {"bar": "missed, with an error in a change of 23%, against a bar of 9% and 39% for predicting no change", "least_change_taken_as_resolved": "26%"}, "mean bond length": {"bar": "missed, with an error in a change of 2.7% among films, against a bar of 2% and 22% for predicting no change", "least_change_taken_as_resolved": "4%"}, "mean coordination number": {"bar": "missed, with an error in a change of 13% (15% among films), against a bar of 10% and 69% for predicting no change", "least_change_taken_as_resolved": "17%"}}}, "known_limit": "In the comparison with measurements, five of nine films with much La or Zr had a calculated κ of 1.6 to 1.8 times the measured one, though two of LaLuO₃ had a third too little. So a rise in κ that comes from adding either may not be real.", "atoms_in_the_cell": {"Ba": 4, "Hf": 21, "La": 10, "O": 61}, "density_g_per_cm3": 7.773, "youngs_modulus_gpa": 113.116, "mean_coordination": 6.371, "mean_bond_length_angstrom": 2.302, "formation_energy_ev_per_atom": -3.713, "bulk_modulus_gpa": 107.627, "shear_modulus_gpa": 42.691, "failures": [], "structure_from_the_learned_potential": {"cubic_cell_side_angstrom": 11.276, "positions_angstrom": {"Ba": [[2.905, 8.588, 10.935], [3.461, 9.316, 6.552], [6.397, 4.802, 6.097], [9.781, 9.228, 9.709]], "Hf": [[4.058, 2.902, 3.979], [6.805, 2.731, 9.443], [4.296, 6.725, 3.042], [3.71, 3.166, 8.106], [9.494, 8.621, 2.144], [9.919, 4.4, 3.822], [0.699, 5.556, 1.518], [1.703, 4.818, 5.082], [6.047, 1.42, 6.259], [1.239, 3.766, 10.007], [8.888, 0.956, 3.694], [0.034, 10.538, 6.46], [9.505, 5.323, 9.597], [6.593, 3.58, 2.114], [7.652, 7.306, 4.321], [5.786, 10.924, 9.004], [2.823, 6.354, 7.684], [0.195, 0.058, 0.85], [6.711, 7.243, 0.734], [7.673, 11.122, 0.84], [0.994, 0.699, 9.02]], "La": [[9.824, 2.93, 7.161], [9.68, 2.811, 0.717], [3.996, 1.184, 0.526], [6.604, 7.026, 8.566], [4.343, 4.8, 11.087], [1.164, 8.124, 3.587], [5.209, 10.135, 3.344], [10.188, 6.674, 6.603], [7.946, 9.868, 6.316], [1.353, 0.841, 3.782]], "O": [[1.309, 10.028, 4.995], [2.02, 2.879, 4.443], [4.675, 6.848, 7.269], [3.442, 2.731, 10.195], [7.786, 1.679, 1.97], [10.26, 6.971, 8.871], [6.798, 9.122, 4.538], [11.114, 4.257, 8.607], [11.055, 4.349, 5.667], [4.535, 2.694, 6.133], [8.745, 5.663, 4.825], [10.876, 4.781, 11.089], [8.459, 4.255, 2.294], [7.928, 6.306, 10.539], [6.985, 0.721, 10.204], [4.452, 3.008, 1.995], [0.854, 10.485, 10.398], [0.032, 9.732, 2.002], [5.223, 1.585, 8.393], [11.13, 3.87, 2.263], [5.723, 11.073, 1.337], [10.83, 7.236, 1.414], [7.469, 2.288, 7.318], [6.105, 3.185, 4.054], [10.634, 1.182, 2.46], [2.856, 4.463, 6.703], [0.526, 1.946, 10.739], [2.455, 6.817, 1.926], [5.503, 4.193, 8.765], [1.808, 2.403, 8.319], [3.913, 0.868, 3.955], [8.598, 5.11, 7.752], [2.08, 4.588, 0.413], [9.223, 2.732, 4.627], [7.954, 9.055, 0.482], [10.114, 0.199, 5.181], [1.587, 6.72, 6.041], [3.559, 8.334, 4.015], [7.22, 0.567, 4.857], [9.701, 8.273, 4.088], [7.843, 7.566, 6.439], [1.724, 10.889, 7.541], [2.785, 4.953, 9.154], [5.653, 10.831, 6.89], [5.277, 7.06, 10.523], [4.204, 10.602, 10.019], [5.253, 8.158, 1.863], [3.47, 5.007, 3.939], [2.375, 7.986, 8.613], [10.188, 9.104, 7.052], [8.013, 7.208, 2.328], [10.6, 0.629, 7.99], [2.064, 0.419, 1.61], [9.563, 0.234, 0.091], [7.078, 9.383, 8.665], [5.887, 6.445, 4.262], [8.529, 10.479, 2.603], [0.479, 5.833, 3.645], [6.275, 3.192, 0.061], [8.698, 3.278, 9.765], [5.784, 5.514, 1.642]]}}, "structure_relaxed_by_dft": {"cubic_cell_side_angstrom": 11.249, "positions_angstrom": {"Ba": [[2.89, 8.559, 10.92], [3.471, 9.296, 6.503], [6.39, 4.796, 6.088], [9.745, 9.174, 9.692]], "Hf": [[4.036, 2.916, 3.984], [6.785, 2.725, 9.412], [4.3, 6.72, 3.022], [3.702, 3.179, 8.075], [9.463, 8.605, 2.137], [9.88, 4.402, 3.803], [0.705, 5.534, 1.511], [1.684, 4.809, 5.069], [6.019, 1.439, 6.187], [1.252, 3.74, 9.987], [8.885, 0.947, 3.685], [0.037, 10.516, 6.47], [9.493, 5.306, 9.578], [6.58, 3.539, 2.113], [7.638, 7.29, 4.311], [5.738, 10.918, 8.958], [2.782, 6.359, 7.662], [0.212, 0.046, 0.844], [6.702, 7.23, 0.725], [7.655, 11.097, 0.817], [1.034, 0.678, 9.011]], "La": [[9.804, 2.9, 7.139], [9.673, 2.791, 0.712], [3.979, 1.189, 0.51], [6.578, 7.001, 8.538], [4.337, 4.795, 11.067], [1.154, 8.1, 3.577], [5.213, 10.134, 3.338], [10.161, 6.656, 6.586], [7.911, 9.851, 6.32], [1.377, 0.81, 3.782]], "O": [[1.3, 9.999, 4.994], [2.004, 2.869, 4.439], [4.64, 6.839, 7.245], [3.422, 2.726, 10.156], [7.778, 1.684, 1.959], [10.309, 6.934, 8.865], [6.767, 9.09, 4.544], [11.076, 4.21, 8.592], [11.017, 4.344, 5.65], [4.509, 2.737, 6.117], [8.701, 5.637, 4.828], [10.871, 4.771, 11.062], [8.434, 4.26, 2.281], [7.929, 6.333, 10.498], [6.957, 0.723, 10.166], [4.451, 2.992, 2.005], [0.853, 10.419, 10.375], [0.03, 9.695, 2.01], [5.193, 1.603, 8.351], [11.103, 3.843, 2.259], [5.707, 11.068, 1.322], [10.804, 7.213, 1.406], [7.443, 2.28, 7.288], [6.104, 3.135, 4.072], [10.624, 1.165, 2.451], [2.818, 4.47, 6.694], [0.566, 1.906, 10.745], [2.466, 6.783, 1.908], [5.49, 4.208, 8.754], [1.811, 2.394, 8.293], [3.928, 0.862, 4.027], [8.574, 5.105, 7.748], [2.087, 4.543, 0.427], [9.188, 2.73, 4.599], [7.932, 9.04, 0.472], [10.101, 0.226, 5.191], [1.56, 6.728, 6.002], [3.557, 8.327, 3.989], [7.212, 0.548, 4.826], [9.676, 8.241, 4.085], [7.819, 7.543, 6.432], [1.746, 10.855, 7.523], [2.759, 4.958, 9.136], [5.635, 10.828, 6.851], [5.256, 7.047, 10.503], [4.145, 10.605, 9.969], [5.237, 8.156, 1.843], [3.459, 4.997, 3.938], [2.355, 7.999, 8.587], [10.151, 9.083, 7.045], [7.991, 7.191, 2.32], [10.597, 0.626, 7.994], [2.087, 0.375, 1.614], [9.544, 0.241, 0.086], [7.027, 9.366, 8.644], [5.874, 6.416, 4.25], [8.498, 10.451, 2.592], [0.466, 5.813, 3.629], [6.249, 3.178, 0.062], [8.671, 3.273, 9.759], [5.779, 5.501, 1.64]]}}, "run_times": ["melt and quench on the learned potential PET-MAD-S 1.6 (with VASP's single points, to correct its pressure), 6 runs (96 to 104 atoms): 7,133 to 7,769 s each on 4 vCPUs (AMD EPYC).", "r²SCAN+rVV10 relaxation in VASP, 6 runs (96 to 104 atoms): 757 to 6,359 s each on 16 vCPUs (AMD EPYC, Intel Xeon).", "r²SCAN response to a field in VASP, 4 runs (96 to 104 atoms): 2,568 to 5,658 s each on 16 vCPUs (AMD EPYC, Intel Xeon).", "r²SCAN+rVV10 force constants in VASP, 4 runs (96 to 104 atoms): 1,052 to 3,047 s each on 16 vCPUs (AMD EPYC).", "r²SCAN+rVV10 elastic constants in VASP, 6 runs (96 to 104 atoms): 1,644 to 4,423 s each on 16 vCPUs (AMD EPYC, Intel Xeon).", "HSE06 levels in VASP, 4 runs (96 to 104 atoms): 390 to 535 s each on 16 vCPUs (AMD EPYC).", "r²SCAN optical spectrum in VASP, 4 runs (96 to 104 atoms): 1,054 to 1,636 s each on 16 vCPUs (AMD EPYC, Intel Xeon).", "r²SCAN response to a field in VASP (again, by damped steps, as the Born charges had missed their sum rule) (96 atoms): 5,045 s on 16 vCPUs (AMD EPYC)."]}